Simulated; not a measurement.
{"formula": "CsBr3", "space_group": "Pnma", "property": "Seebeck coefficient against doping and temperature", "of": {"carriers": "electrons"}, "method": {"name": "Boltzmann equation at a constant relaxation time, on HSE06's bands with spin–orbit coupling, as our own script fitted them to its levels and r²SCAN's", "program": "The DFT code and BoltzTraP2 26.3.1", "known_error": "In our only tests with gaps over 1 eV in r²SCAN, on three oxides and TiCoSb, whose gaps reach 2.2 eV, it fell short of all 14 measured coefficients, typically by a third. Our checks add no k-points between the lines that a note describes, so a value can occasionally be off by several times what they show, above all where many bands cross near an edge, as in a supercell."}, "notes": ["Each mass is that of one parabolic band with as many electrons and the same conductivity or Seebeck coefficient.", "The values without an axis are for grains of all orientations side by side.", "While one sign of carrier conducts, the coefficient depends on how the relaxation time changes with energy, and not on its length. The second set of values has scattering in proportion to the density of states, which in doped crystals missed measurements by more, nearly always falling short, and sometimes had the wrong sign.", "The highest power factor is sought among the dopings of 10¹⁷ to 10²¹ per cm³ that give the coefficient the carriers' own sign, and leave the Fermi level within 0.5 eV of the gap.", "Doping only moves the Fermi level in the static crystal's bands, which is crude at 10²¹ per cm³. Phonon drag and polarons are left out, and whether the crystal can be so doped or so heated isn't calculated.", "The remaining notes are on the crystal's structure and ground state.", "The gap of a halide in r²SCAN+rVV10 is typically 25 to 35% too narrow, by our tests."], "caution": "Some of these results are doubtful; see the notes after them.", "structure": {"cell": {"a": 9.818, "b": 6.451, "c": 9.57}, "sites": [["Cs", "4c", 0.1837, 0.25, 0.0406], ["Br", "4c", 0.1206, 0.25, 0.5604], ["Br", "4c", 0.3237, 0.25, 0.3778], ["Br", "4c", 0.4361, 0.25, 0.7593]], "relaxed_in": "r²SCAN+rVV10", "starting_structure": "a calculated one from the Materials Project"}, "values": {"net_doping_per_cm3": [1e+18, 1e+19, 1e+20, 1e+21], "seebeck_coefficient_microvolt_per_K": {"300 K": [-735, -537, -340, -149], "600 K": [-786, -587, -389, -188], "900 K": [-801, -603, -404, -201]}, "seebeck_coefficient_with_scattering_by_density_of_states_microvolt_per_K": {"300 K": [-668, -470, -273, -95], "600 K": [-756, -558, -360, -165], "900 K": [-787, -589, -390, -191]}, "seebeck_coefficient_by_axis_microvolt_per_K": {"a": {"300 K": [-741, -542, -345, -154], "600 K": [-788, -590, -391, -190], "900 K": [-802, -604, -405, -202]}, "b": {"300 K": [-717, -518, -321, -130], "600 K": [-775, -577, -378, -179], "900 K": [-795, -597, -398, -196]}, "c": {"300 K": [-730, -531, -334, -144], "600 K": [-783, -585, -386, -186], "900 K": [-800, -601, -403, -200]}}, "conductivity_over_relaxation_time_1e18_per_ohm_m_s": {"300 K": [0.0034, 0.034, 0.33, 2.7], "600 K": [0.0017, 0.017, 0.17, 1.5], "900 K": [0.0012, 0.012, 0.12, 1.0]}, "conductivity_over_relaxation_time_by_axis_1e18_per_ohm_m_s": {"a": {"300 K": [0.0065, 0.065, 0.63, 5.2], "600 K": [0.0034, 0.034, 0.34, 3.0], "900 K": [0.0023, 0.023, 0.23, 2.1]}, "b": {"300 K": [0.0009, 0.009, 0.087, 0.65], "600 K": [0.00041, 0.0041, 0.04, 0.35], "900 K": [0.00026, 0.0026, 0.026, 0.23]}, "c": {"300 K": [0.0028, 0.028, 0.27, 2.2], "600 K": [0.0014, 0.014, 0.14, 1.2], "900 K": [0.00093, 0.0092, 0.092, 0.83]}}, "fermi_level_above_the_conduction_band_bottom_eV": {"300 K": [-0.17, -0.11, -0.05, 0.02], "600 K": [-0.4, -0.28, -0.16, -0.03], "900 K": [-0.64, -0.46, -0.28, -0.09]}, "conductivity_mass_in_electron_masses": {"300 K": [8.3, 8.3, 8.5, 11], "600 K": [16, 16, 16, 18], "900 K": [24, 24, 24, 27]}, "seebeck_mass_in_electron_masses": {"300 K": [6.5, 6.5, 6.5, 6.1], "600 K": [4.8, 4.8, 4.8, 4.3], "900 K": [3.6, 3.6, 3.6, 3.2]}, "highest_power_factor_over_relaxation_time_1e10_W_per_m_K2_s": {"300 K": 6.4, "600 K": 5.4, "900 K": 4.2}, "doping_at_that_power_factor_per_cm3": {"300 K": 6e+20, "600 K": 9e+20, "900 K": 1e+21}, "seebeck_coefficient_at_that_power_factor_microvolt_per_K": {"300 K": -190, "600 K": -198, "900 K": -204}, "gap_of_these_bands_eV": 3.18}, "ground_state": {"method": "r²SCAN+rVV10", "program": "dft", "energy_above_hull_meV_per_atom": 0, "magnetic_order": "none"}, "notes_on_the_results": {"notes": ["The electrons are so heavy that they may hop rather than move in bands, which the calculation assumes.", "The bands are r²SCAN's, corrected by a fit to HSE06's own levels at 35 k-points. Near the edges the fit misses a point that is left out of it by about 4 meV, on average.", "The bands have a gap of 3.18 eV, against a gap of 2.36 eV in r²SCAN with spin–orbit coupling.", "Within 0.3 eV of their bottom, the conduction bands have minima at the zone-boundary point k = (0, 0, 0.5) (one valley, shared by 2 bands), at the zone-boundary point k = (0.5, 0, 0) (one valley, shared by 2 bands, 0.09 eV higher) and at the zone-boundary point k = (0, 0, 0.5) (one valley, 0.13 eV higher). Here k is in the reciprocal axes of the conventional cell. Valleys with a barrier of under 15 meV between them count as one. Where two bands cross, the interpolation can make the crossing look like a valley.", "The sums count the calculated bands' states within 1.2 eV of the band edges, with BoltzTraP2's limit on the Fermi function's argument (fd._FD_XMAX) set to 60. For the second set, our script finds the mean squared velocity at each energy in bins of 0.005 meV, on up to eight randomly shifted k-meshes.", "BoltzTraP2 interpolated the bands from 224 k-points that symmetry leaves distinct, and misses further points near the edges by about 1 meV. The crystal's lattice planes lie up to 9.8 Å apart, so each k-point near a band edge was put on a line of 12 across the zone, at right angles to those planes. As a check, the sums were repeated with lines of half as many, and with a Fourier series that is smoother from one line to the next, each time with other random shifts. That changes the given tables of Seebeck coefficients and conductivities by 2% or less, with a coefficient's size taken as at least 86 μV/K and at most 500."]}, "run_times": {"this_property": ["r²SCAN single point, 2 runs (16 atoms): 16 s (16 k-points) and 19 s (72 k-points) on 4 vCPUs (AMD EPYC).", "r²SCAN single point with band energies, 2 runs (16 atoms, 16 k-points): 8 s (bands at 27 k-points) and 10 s (bands at 55 k-points) on 16 vCPUs (AMD EPYC).", "r²SCAN single point with band energies (16 atoms, 16 k-points, bands at 14 k-points): 25 s on 4 vCPUs (AMD EPYC).", "r²SCAN+SOC single point with band energies, 4 runs (16 atoms, 16 k-points): from 15 s (bands at 5 k-points) to 96 s (bands at 81 k-points) on 16 vCPUs (Intel Xeon), summing to 2.6 min.", "Gaussian-process model of a hybrid's correction to the bands, 3 runs: 1 s each on 4 vCPUs (AMD EPYC), summing to 3 s.", "HSE06+SOC single point with band energies, 2 runs (16 atoms, 8 k-points, light settings): 4.5 min (bands at 18 k-points) and 4.6 min (bands at 12 k-points) on 32 vCPUs (Intel Xeon).", "r²SCAN+SOC single point with band energies, 2 runs (16 atoms, 16 k-points, bands at 80 k-points): 2.0 to 3.2 min each on 16 vCPUs (Intel Xeon).", "BoltzTraP2, band interpolation and Boltzmann transport, 3 runs (16 atoms, 20 bands): from 19 s (224 irreducible k-points) to 22 s (116 irreducible k-points) on 4 vCPUs (AMD EPYC), summing to 60 s.", "BoltzTraP2, band interpolation and search for valleys (16 atoms, 20 bands, 70 irreducible k-points): 4 s on 4 vCPUs (AMD EPYC).", "Together these used 7.2 vCPU-hours."]}}